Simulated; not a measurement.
{"material": "amorphous Sn₀.₉Si₀.₁O₂ on 4H-SiC", "family": "amorphous insulators on GaN and silicon carbide", "design": {"channel": "4H-SiC", "host": "Sn", "guest": "Si", "share": 0.1, "nitrogen": 0}, "what": "one cell of amorphous Sn₀.₉Si₀.₁O₂", "formula": "Sn33O74Si4", "method": "Quenched from the melt with the learned potential PET-MAD, which also gave the vibrations, and relaxed with its cell in r²SCAN (our DFT code). The gap with vibrations is from one snapshot, so its difference from the gap at rest is noisy. A gap is at Γ. It passes over one filled level for every 20 anions, and up to as many empty ones that are spread over fewer than ten atoms. The optical permittivity is from r²SCAN in VASP.", "check_against_measurements": {"summary": "Barriers for holes were compared with 18 photoemission values from three groups, mostly of simple oxides on GaN. A change of insulator within one group's values was 0.63 eV off, against 1.03 eV for predicting no change, but among the metal oxides alone it was hardly better than predicting no change. Barriers for electrons failed the same check (1.6 eV off, no better than no change), and oxynitrides, the interface's own dipole and the other properties are unchecked.", "properties": {"barrier for holes": {"bar": "missed, with an error in a change of 0.63 eV, where 0.5 was allowed and predicting no change gives 1.03", "least_change_taken_as_resolved": "0.65 eV"}}, "failed": {"barrier for electrons": "an error in a change of 1.63 eV, against a bar of 0.50 and 1.60 for predicting no change"}}, "known_limit": "Against 12 measured cases on GaN and SiC, ten of this method's conduction edges were within about 0.8 eV, as often high as low. MgO's was about 3 eV too low, and that of an oxide of Al and Ti 1.5 eV too high. So a change in the barrier for electrons between insulators was no better than predicting none.", "caveats": ["By our own rule, a cell is partly crystallised if its cations' strongest Bragg peak is over half a perfect crystal's. Glassy ones have 0.15 to 0.4 of it, and some lie between.", "The hybrid's gaps of these glasses can miss those of real films by about 2 eV either way. Silica's is 9.9 eV against a measured 8.9 (Afanas'ev and Stesmans, 2000), and MgO's barriers on GaN are 2.3 eV for holes and 0.1 for electrons, against a measured 1.2 and 2.8 (Supardan and colleagues, 2019)."], "quench_ps": 15.3, "partly_crystallised": false, "density_g_cm3": 5.558, "optical_permittivity_zz": 3.688, "gap_ev": {"r2scan": 1.807, "hse06": 2.834, "dielectric_dependent_pbe0": 3.77, "dielectric_dependent_pbe0_with_vibrations": 3.624}, "cations": {"Si": {"anions_around": 4.25, "median_bond_angstrom": 1.657}, "Sn": {"anions_around": 5.545, "median_bond_angstrom": 2.058}}, "largest_force_left_ev_angstrom": 0.033, "structure_from_learned_potential": {"lattice_angstrom": [[11.625, 0.0, 0.0], [0.0, 11.625, 0.0], [0.0, 0.0, 11.625]], "sites_fractional": [["Sn", 0.9684, 0.7449, 0.9603], ["O", 0.025, 0.7952, 0.4121], ["Sn", 0.1403, 0.0215, 0.0145], ["O", 0.8733, 0.4037, 0.5495], ["O", 0.4491, 0.4962, 0.3179], ["Sn", 0.3968, 0.6383, 0.8508], ["Si", 0.4341, 0.1538, 0.3628], ["O", 0.6267, 0.3046, 0.9478], ["O", 0.3661, 0.1193, 0.4854], ["O", 0.753, 0.2311, 0.332], ["O", 0.95, 0.6366, 0.8306], ["Sn", 0.1863, 0.4843, 0.0495], ["Sn", 0.4961, 0.2433, 0.5888], ["O", 0.6067, 0.8974, 0.5943], ["O", 0.5209, 0.9067, 0.8644], ["O", 0.1911, 0.2425, 0.8158], ["O", 0.5514, 0.6871, 0.7624], ["O", 0.6241, 0.4921, 0.1379], ["O", 0.3315, 0.7438, 0.7266], ["Sn", 0.2164, 0.1853, 0.5451], ["O", 0.3742, 0.2893, 0.8842], ["O", 0.1577, 0.7909, 0.2394], ["Sn", 0.4815, 0.2724, 0.033], ["Sn", 0.115, 0.6537, 0.3657], ["O", 0.8194, 0.6681, 0.3487], ["O", 0.8778, 0.1743, 0.5048], ["O", 0.2837, 0.5997, 0.1401], ["O", 0.1111, 0.0389, 0.1842], ["O", 0.1023, 0.8594, 0.9742], ["O", 0.3684, 0.3949, 0.0857], ["Sn", 0.0457, 0.4303, 0.5951], ["Sn", 0.6037, 0.5358, 0.6818], ["O", 0.2608, 0.0286, 0.859], ["O", 0.615, 0.3731, 0.6179], ["O", 0.9967, 0.404, 0.7628], ["Sn", 0.8952, 0.4845, 0.8781], ["Sn", 0.1729, 0.1977, 0.2453], ["O", 0.7404, 0.6047, 0.6062], ["Sn", 0.4276, 0.9365, 0.9985], ["O", 0.659, 0.1604, 0.5733], ["O", 0.168, 0.0326, 0.6123], ["O", 0.8545, 0.8606, 0.9129], ["Sn", 0.2923, 0.3967, 0.7615], ["Si", 0.5868, 0.7913, 0.1805], ["O", 0.5331, 0.904, 0.1224], ["O", 0.8504, 0.3103, 0.8874], ["Si", 0.2939, 0.1719, 0.9046], ["Sn", 0.0169, 0.2319, 0.7914], ["Sn", 0.8836, 0.6249, 0.2002], ["Sn", 0.2512, 0.911, 0.7201], ["O", 0.3499, 0.7668, 0.9615], ["Sn", 0.4755, 0.7738, 0.6231], ["O", 0.1241, 0.819, 0.6614], ["O", 0.0449, 0.567, 0.237], ["Sn", 0.8516, 0.0195, 0.8694], ["Sn", 0.7982, 0.0487, 0.6], ["Sn", 0.688, 0.3612, 0.2363], ["O", 0.7168, 0.5218, 0.845], ["Sn", 0.9641, 0.3556, 0.1553], ["O", 0.1617, 0.2571, 0.4041], ["O", 0.404, 0.9375, 0.6526], ["O", 0.9407, 0.7748, 0.1378], ["O", 0.4825, 0.1544, 0.733], ["O", 0.2152, 0.1759, 0.0244], ["O", 0.4978, 0.6147, 0.5515], ["O", 0.8432, 0.5836, 0.0312], ["O", 0.7559, 0.1156, 0.97], ["O", 0.903, 0.9204, 0.6307], ["O", 0.8777, 0.9863, 0.2214], ["O", 0.4599, 0.8089, 0.4477], ["O", 0.56, 0.2606, 0.1823], ["O", 0.0107, 0.5604, 0.4835], ["O", 0.42, 0.1151, 0.9791], ["Sn", 0.0179, 0.8984, 0.2593], ["O", 0.077, 0.2591, 0.6212], ["O", 0.2621, 0.5141, 0.8927], ["Sn", 0.2223, 0.7603, 0.0809], ["O", 0.8946, 0.1289, 0.7367], ["O", 0.5085, 0.2629, 0.4171], ["O", 0.3425, 0.1721, 0.2579], ["O", 0.1955, 0.4835, 0.6502], ["O", 0.108, 0.6448, 0.0167], ["O", 0.6527, 0.8228, 0.2966], ["O", 0.7593, 0.993, 0.4371], ["O", 0.0191, 0.4242, 0.0027], ["O", 0.2814, 0.9321, 0.0859], ["O", 0.7996, 0.2984, 0.1005], ["O", 0.4414, 0.4927, 0.756], ["O", 0.5168, 0.0457, 0.337], ["Sn", 0.5517, 0.0037, 0.7324], ["Sn", 0.8213, 0.5522, 0.4693], ["O", 0.9881, 0.2171, 0.2507], ["O", 0.0268, 0.0154, 0.4019], ["O", 0.3326, 0.2956, 0.6235], ["O", 0.0103, 0.0958, 0.9192], ["Sn", 0.4478, 0.5336, 0.1524], ["O", 0.7203, 0.0091, 0.7523], ["Sn", 0.6001, 0.9252, 0.4175], ["Sn", 0.0442, 0.9132, 0.5438], ["Sn", 0.7427, 0.2956, 0.4988], ["Si", 0.7533, 0.2531, 0.9735], ["O", 0.4961, 0.584, 0.9848], ["O", 0.8511, 0.4541, 0.2389], ["O", 0.1427, 0.3569, 0.1687], ["O", 0.2651, 0.648, 0.4329], ["Sn", 0.668, 0.5892, 0.9958], ["O", 0.6984, 0.4371, 0.401], ["O", 0.6771, 0.7264, 0.0954], ["Sn", 0.875, 0.1054, 0.3414], ["Sn", 0.4301, 0.6452, 0.3923], ["O", 0.4805, 0.7007, 0.2179]]}, "structure_after_r2scan": {"lattice_angstrom": [[11.587, -0.137, -0.208], [-0.137, 11.403, 0.073], [-0.208, 0.073, 11.796]], "sites_fractional": [["Sn", 0.9655, 0.7417, 0.9667], ["O", 0.0264, 0.7993, 0.404], ["Sn", 0.1478, 0.0273, 0.0191], ["O", 0.8674, 0.4085, 0.5635], ["O", 0.4496, 0.4872, 0.3127], ["Sn", 0.4014, 0.6443, 0.8498], ["Si", 0.4274, 0.1538, 0.3677], ["O", 0.626, 0.3088, 0.9569], ["O", 0.3613, 0.1224, 0.4895], ["O", 0.7477, 0.2261, 0.338], ["O", 0.95, 0.6372, 0.833], ["Sn", 0.1904, 0.4805, 0.0423], ["Sn", 0.4956, 0.2431, 0.5899], ["O", 0.6064, 0.8954, 0.5897], ["O", 0.509, 0.9019, 0.8539], ["O", 0.2039, 0.2291, 0.7957], ["O", 0.5543, 0.6936, 0.7558], ["O", 0.6164, 0.4795, 0.1306], ["O", 0.3309, 0.7385, 0.7217], ["Sn", 0.2167, 0.1929, 0.5501], ["O", 0.3834, 0.2884, 0.8781], ["O", 0.1566, 0.791, 0.2368], ["Sn", 0.4802, 0.272, 0.0337], ["Sn", 0.1071, 0.6519, 0.3591], ["O", 0.8162, 0.6768, 0.357], ["O", 0.877, 0.1756, 0.5105], ["O", 0.2861, 0.6001, 0.1374], ["O", 0.1109, 0.0506, 0.182], ["O", 0.0994, 0.8635, 0.9845], ["O", 0.3682, 0.3968, 0.0773], ["Sn", 0.0427, 0.4351, 0.6011], ["Sn", 0.6066, 0.5374, 0.6862], ["O", 0.2704, 0.0173, 0.8543], ["O", 0.6168, 0.3726, 0.622], ["O", 0.0039, 0.3987, 0.7699], ["Sn", 0.8992, 0.4801, 0.8793], ["Sn", 0.1641, 0.2089, 0.2612], ["O", 0.7346, 0.6134, 0.602], ["Sn", 0.4281, 0.9311, 0.9908], ["O", 0.6568, 0.1545, 0.5783], ["O", 0.167, 0.0378, 0.6182], ["O", 0.854, 0.8604, 0.917], ["Sn", 0.2985, 0.3987, 0.761], ["Si", 0.5954, 0.786, 0.1821], ["O", 0.5514, 0.8856, 0.0966], ["O", 0.8409, 0.3141, 0.8898], ["Si", 0.3049, 0.1643, 0.8912], ["Sn", 0.0285, 0.2228, 0.7833], ["Sn", 0.8548, 0.6395, 0.2023], ["Sn", 0.2557, 0.9072, 0.7144], ["O", 0.3395, 0.7686, 0.9552], ["Sn", 0.4715, 0.7679, 0.6157], ["O", 0.1341, 0.8115, 0.6399], ["O", 0.0229, 0.5647, 0.234], ["Sn", 0.8491, 0.0235, 0.875], ["Sn", 0.7982, 0.0429, 0.6035], ["Sn", 0.6858, 0.3537, 0.2373], ["O", 0.7143, 0.5237, 0.8424], ["Sn", 0.9659, 0.3825, 0.1696], ["O", 0.1676, 0.2761, 0.4131], ["O", 0.4031, 0.9335, 0.6384], ["O", 0.938, 0.7799, 0.1395], ["O", 0.4786, 0.1483, 0.7299], ["O", 0.2273, 0.1798, 0.0055], ["O", 0.4884, 0.6029, 0.5528], ["O", 0.8448, 0.5811, 0.03], ["O", 0.7542, 0.1153, 0.9725], ["O", 0.911, 0.9196, 0.6263], ["O", 0.8768, 0.9914, 0.2285], ["O", 0.4602, 0.7994, 0.4412], ["O", 0.554, 0.2507, 0.1849], ["O", 0.0078, 0.5599, 0.4806], ["O", 0.4286, 0.1105, 0.9735], ["Sn", 0.0202, 0.9048, 0.2555], ["O", 0.0737, 0.261, 0.6172], ["O", 0.2642, 0.5145, 0.8903], ["Sn", 0.2224, 0.7617, 0.0823], ["O", 0.8897, 0.1311, 0.739], ["O", 0.5108, 0.2611, 0.4207], ["O", 0.3319, 0.1764, 0.2658], ["O", 0.1958, 0.4876, 0.6543], ["O", 0.1069, 0.6427, 0.0184], ["O", 0.6565, 0.8345, 0.2947], ["O", 0.7589, 0.9923, 0.4406], ["O", 0.019, 0.4215, 0.0076], ["O", 0.2905, 0.934, 0.0894], ["O", 0.803, 0.3001, 0.1064], ["O", 0.4482, 0.4947, 0.7653], ["O", 0.5019, 0.0405, 0.3401], ["Sn", 0.5526, 0.9985, 0.7258], ["Sn", 0.8163, 0.5556, 0.4734], ["O", 0.9842, 0.2345, 0.2636], ["O", 0.0373, 0.0261, 0.3999], ["O", 0.3385, 0.3067, 0.6205], ["O", 0.016, 0.0963, 0.9166], ["Sn", 0.449, 0.535, 0.1509], ["O", 0.7216, 0.9972, 0.7531], ["Sn", 0.5977, 0.9248, 0.4168], ["Sn", 0.0464, 0.916, 0.537], ["Sn", 0.7395, 0.2932, 0.5025], ["Si", 0.7535, 0.2562, 0.9806], ["O", 0.5022, 0.6058, 0.9886], ["O", 0.8338, 0.4626, 0.2414], ["O", 0.1467, 0.364, 0.1736], ["O", 0.2607, 0.6316, 0.4198], ["Sn", 0.6703, 0.5771, 0.9953], ["O", 0.696, 0.4348, 0.4035], ["O", 0.6935, 0.7037, 0.1224], ["Sn", 0.8758, 0.1089, 0.3486], ["Sn", 0.4268, 0.6321, 0.3918], ["O", 0.4867, 0.6983, 0.2203]]}, "run_times": ["r²SCAN and HSE06 on the channel's crystal in our DFT code (8 atoms): 8 s on 16 vCPUs (Intel Xeon).", "melt, quench and vibrations of the glass with PET-MAD, 6 runs (111 atoms): 1,186 to 2,713 s each on 4 vCPUs (AMD EPYC, Intel Xeon).", "r²SCAN relaxation of the glass in our DFT code, 6 runs (111 atoms): 157 to 743 s each on 16 vCPUs (AMD EPYC, Intel Xeon).", "levels of the glass in our DFT code, once with HSE06 and twice with dielectric-dependent PBE0, 6 runs (111 atoms): 330 to 728 s each on 16 vCPUs (AMD EPYC, Intel Xeon).", "melt and quench of the insulator on the channel with PET-MAD, 10 runs (282 atoms): 537 to 2,251 s each on 16 vCPUs (AMD EPYC, Intel Xeon).", "r²SCAN relaxation of the stack in our DFT code, 10 runs (378 atoms): 231 to 531 s each on 16 vCPUs (Intel Xeon)."]}